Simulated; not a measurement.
{"formula": "SrIrO3", "space_group": "C2/c", "property": "band gap", "method": {"name": "HSE06, without phonons or spin–orbit coupling", "program": "dft", "known_error": "In our one test on a magnet of a 4d or 5d metal HSE06's gap was about 2 eV wider than the measured one, and in 44 magnetic insulators of 3d metals it missed by 0.7 eV on average."}, "notes": ["The least direct gap is taken within one spin.", "HSE06's band edges were sought on its k-mesh, at points where the ground state's bands lie at or near their edges, and where its own levels pointed to a narrower gap. So a place that symmetry doesn't fix is usually taken from those bands, and is only rough.", "HSE06 with spin–orbit coupling isn't set up here for magnets.", "Spin–orbit coupling, which is left out, may change this gap.", "An atomic sphere holds only a third to three quarters of a 4d or 5d ion's spin.", "Coordinates of k are in the reciprocal axes of the conventional cell.", "The remaining notes are on the crystal's structure and ground state.", "A real form can lie above another if it is made at high pressure or temperature. DFT can also misrank two forms, as r²SCAN puts rutile above anatase, and hcp Co above bcc.", "Without a U, r²SCAN can turn an insulating oxide or halide with moments into a metal.", "r²SCAN can give a metal moments that are too large, or that the real one lacks, and can choose the wrong order."], "caution": "Some of these results are doubtful; see the notes after them.", "structure": {"cell": {"a": 5.611, "b": 9.57, "c": 14.217, "beta": 93.39}, "sites": [["Sr", "4e", 0, 0.0076, 0.25], ["Sr", "8f", 0.0155, 0.3338, 0.6004], ["Ir", "4a", 0, 0, 0], ["Ir", "8f", 0.0209, 0.3359, 0.1538], ["O", "4e", 0, 0.4952, 0.25], ["O", "8f", 0.077, 0.1489, 0.0941], ["O", "8f", 0.1738, 0.0941, 0.9], ["O", "8f", 0.1971, 0.4031, 0.455], ["O", "8f", 0.2311, 0.2643, 0.2645]], "relaxed_in": "r²SCAN", "starting_structure": "a calculated one from the Materials Project"}, "values": {"band_gap_eV": 0.2, "gap_type": "indirect", "valence_top_at": "near k = (0.15, 1, −0.17)", "conduction_bottom_at": "near k = (0.33, 0, 0.25)", "least_direct_gap_eV": 0.33, "least_direct_gap_at": "near k = (0.22, 1, −0.2)", "band_gap_with_spin_orbit_eV": null, "sizes_of_the_largest_moments_within_atomic_spheres_μB": {"Ir": 0.59, "O": 0.2}}, "measured": ["Measured on SrIrO3 (Pnma): band gap 0 eV (a metal, no gap)."], "ground_state": {"method": "r²SCAN", "program": "dft", "energy_above_hull_meV_per_atom": 36, "band_gap_eV": 0.0, "magnetic_order": "ferromagnetic", "kind_of_order_is_decided_in_this_method": false}, "notes_on_the_results": {"notes": ["Both edges belong to the minority spin.", "HSE06's state is the lower of two that were found with the d or f orbitals filled differently, by 9 meV per atom.", "HSE06 can hold up moments and open a false gap in a compound of a 4d or 5d metal that is really a metal, as many ruthenates and molybdates are.", "The remaining notes are on the crystal's structure and ground state.", "The crystal lies 36 meV per atom above another structure of this formula, one built by analogy with a form of CaIrO₃, in space group Cmcm.", "The magnetic order is undecided, since the lowest states are too close to rank with confidence.", "The ground state leaves out spin–orbit coupling, which is strong on Ir, and can change or remove the moments, and with them the order and any gap.", "A further run with spin–orbit coupling ended with markedly other moments than the ground state's, which may or may not be the coupling's doing."]}, "run_times": {"this_property": ["HSE06 single point with band energies, 5 runs (30 atoms, 42 k-points, spin-polarised): from 4.3 h to 10 h (both of those: bands at 11 k-points) on 32 vCPUs, summing to 38 h.", "PBEsol+U single point, 8 runs (30 atoms, 9 k-points, spin-polarised): 21 to 82 s each on 4 vCPUs (Intel Xeon), summing to 8.2 min.", "PBEsol+U search for the lowest filling of the orbitals (30 atoms, 9 k-points, spin-polarised, light settings): 9.4 min on 4 vCPUs (Intel Xeon).", "Together these used 1216 vCPU-hours."]}}